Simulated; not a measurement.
{"formula": "Cs2LiSbCl6", "space_group": "Fm-3m", "property": "Mössbauer parameters", "of": {"nucleus": "121Sb"}, "method": {"name": "r²SCAN+rVV10", "program": "dft", "known_error": "In our tests its isomer shifts missed 16 measured ones by 0.5 mm/s on average, and its quadrupole couplings missed 83 measured ones of various elements, three of them Sb's, by 10% in the median."}, "notes": ["The parameters are for atoms at rest. Velocities are for the γ ray of 37.13 keV.", "The isomer shift is against InSb, from the density at the nucleus by a straight line that is fitted to the measured shifts of 16 sites. In our tests that line put InSb itself at +0.47 mm/s, and not at zero. How well it ranks similar crystals hasn't been tested.", "The values leave out spin–orbit coupling.", "The remaining notes are on the crystal's structure and ground state.", "The gap of a halide in r²SCAN+rVV10 is typically 25 to 35% too narrow, by our tests.", "With spin–orbit coupling a gap in r²SCAN+rVV10 is usually too narrow, so it needn't be nearer the real one than the gap without."], "structure": {"cell": {"a": 10.413}, "sites": [["Cs", "8c", 0.25, 0.25, 0.25], ["Li", "4a", 0, 0, 0], ["Sb", "4b", 0.5, 0.5, 0.5], ["Cl", "24e", 0.246, 0, 0]], "relaxed_in": "r²SCAN+rVV10", "starting_structure": "a calculated one from the Materials Project"}, "values": {"sites": {"Sb": {"isomer_shift_mm_per_s": -10.85, "quadrupole_coupling_mm_per_s": 0}}}, "ground_state": {"method": "r²SCAN+rVV10", "program": "dft", "energy_above_hull_meV_per_atom": 0, "magnetic_order": "none"}, "notes_on_the_results": {"notes": ["By Löwdin's projections, Sb's valence shell holds 1.95 s and 1.89 p electrons. These counts move charge from anions to cations, so they compare only between sites with like neighbours, and to about 0.03 electron. In a few test crystals an s electron was worth about −19 mm/s of shift, and a p electron +1."]}, "run_times": {"this_property": ["r²SCAN+rVV10 single point with electric field gradients (10 atoms, 5×5×5 k-mesh): 11 s on 4 vCPUs (AMD EPYC).", "r²SCAN+rVV10 single point (10 atoms, 5×5×5 k-mesh): 18 s on 4 vCPUs (Intel Xeon).", "Together these used 1.9 vCPU-minutes."]}}